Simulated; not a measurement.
{"formula": "V5Al4", "space_group": "I4/mmm", "property": "relaxed structure and formation energy", "method": {"name": "r²SCAN", "program": "dft", "known_error": "On magnetic metals in our tests, it missed measured formation enthalpies by 0.08 eV per atom and volumes by 2% on average. Its competing phases and elements may have used any of our builds. Put on one zero, their energies agreed within 0.13 meV per atom in nine of ten, but about one magnetic run in fifty ended in another state."}, "notes": ["A learned potential took the relaxation's first steps, and DFT finished it. No distortion of lower symmetry was looked for, except any that an order of spins or orbitals brings, so the crystal may be unstable against one.", "In our tests the cohesive energies of 22 transition metals missed by 0.4 eV per atom on average, and a compound carries its elements' errors in proportion.", "The states at the Fermi level are averaged over about 0.1 eV.", "A label such as V1 counts that element's sites, in the structure's order.", "The formation energy is relative to bcc V and fcc Al.", "Our list of phases has no other structure of this formula, so none was compared."], "caution": "Some of these results are doubtful; see the notes after them.", "structure": {"cell": {"a": 8.705, "c": 3.373}, "sites": [["V", "2a", 0, 0, 0], ["V", "8h", 0.3288, 0.3288, 0], ["Al", "8i", 0.3223, 0, 0]], "relaxed_in": "r²SCAN", "before_relaxation": {"source": "a calculated one from the Alexandria database", "space_group": "I4/mmm", "cell": {"a": 8.732, "c": 3.385}, "sites": [["V", "2a", 0, 0, 0], ["V", "8h", 0.3282, 0.3282, 0], ["Al", "8i", 0.3212, 0, 0]]}}, "values": {"formation_energy_eV_per_atom": -0.209, "energy_above_hull_meV_per_atom": 126, "cohesive_energy_eV_per_atom": 4.4, "band_gap_eV": 0.0, "states_at_fermi_level_per_eV_per_atom": 0.49, "unenhanced_sommerfeld_coefficient_mJ_per_K2_per_mol_of_atoms": 1.15, "density_g_per_cm3": 4.71, "volume_Å3_per_atom": 14.2, "magnetic_order": "antiferromagnetic", "kind_of_order_is_decided_in_this_method": true, "net_moment_μB_per_formula_unit": 0.0, "dimensions_of_bonding": 3, "is_polar": false, "nearest_neighbours_Å": {"V–V": 2.57, "V–Al": 2.61}, "neighbours": {"V1": "8 V at 2.70 Å and 4 Al at 2.81 Å [cuboctahedron]", "V2": "6 V (2 at 2.57, 2 at 2.70 and 2 at 2.98 Å) and 6 Al (4 at 2.61 and 2 at 2.86 Å)", "Al": "7 V (4 at 2.61, 1 at 2.81 and 2 at 2.86 Å) and 5 Al (4 at 2.76 and 1 at 3.09 Å)"}, "lowest_mixture_of_other_formulas": [{"formula": "VAl", "space_group": "P2_1/m", "share_of_atoms": 0.778, "formation_energy_eV_per_atom": -0.351, "structure_is_from": "OQMD"}, {"formula": "V3Al", "space_group": "Fm-3m", "share_of_atoms": 0.222, "formation_energy_eV_per_atom": -0.278, "structure_is_from": "our own calculations"}], "energy_above_that_mixture_meV_per_atom": 126}, "notes_on_the_results": {"notes": ["The hull is built from a list of measured and predicted phases of these elements, in the same method. Most of those were relaxed by a learned potential and then loosely by DFT, which in a few left the potential's cell as it was. Where a further search of such a phase's structure and magnetic order ended lower and lowers the hull, that result counts.", "The relaxed crystal is itself among the listed phases, one from Alexandria.", "Only some starts reach its moments, and DFT often gives such a metal moments that the real one lacks, so this one's may not be real.", "In its magnetic order, a distortion strains the crystal by up to 0.3%, which is averaged out in the structure that is given."]}, "run_times": {"relaxation_and_ground_state": ["The learned potential PET-OMat, first guess at the structure, which DFT may not use (9 atoms): 8 s on 4 vCPUs (Intel Xeon).", "r²SCAN single point, 16 runs: from 4 s (9 atoms, 320 k-points, light settings) to 64 s (9 atoms, 375 k-points, spin-polarised, light settings) on 4 vCPUs, summing to 4.7 min.", "r²SCAN single point, 2 runs (18 atoms, spin-polarised): 10 s (160 k-points, light settings) and 12 s (320 k-points) on 16 vCPUs (AMD EPYC).", "r²SCAN relaxation (9 atoms, 375 k-points, 6 steps): 10 s on 16 vCPUs (AMD EPYC).", "r²SCAN relaxation (18 atoms, 225 k-points, spin-polarised, 6 steps): 4 s on one H100 GPU.", "r²SCAN relaxation (9 atoms, 375 k-points, 4 steps): 12 s on 4 vCPUs (Intel Xeon 6975P-C).", "r²SCAN single point with band energies (18 atoms, 320 k-points, bands at 198 k-points, spin-polarised): 4 s on one H100 GPU.", "Together these used 29 vCPU-minutes and 8 s of an H100."]}}